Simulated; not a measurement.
{"step": "Si2H6* + Cl* → SiH3SiH2* + HCl*", "covered_by": "Cl*, 10 in the cell, or 8.7 a nm²", "face": "NiSi₂(111)", "about": "Part of a network of reactions for the thermal atomic layer deposition of NiSi2 on itself. The slab was cut from the crystal at rev-vdW-DF2's lattice (a = 5.437 Å), and is 10.9 Å thick, with its lowest 50% of atoms held and Si outermost. In rev-vdW-DF2 it had the lowest surface energy of 18 endings of 9 low-index faces that aren't polar, each in its smallest cell, at chemical potentials midway between those of the film's equilibria with its two neighbouring solids. In rev-vdW-DF2's tests of this slab with Cl, CO and an adatom, a finer k-mesh than the energies' moved an energy of adsorption by up to 0.02 eV (2.5%), a wider cell (where the site was the same) by 0.009 eV (1.1%), and more held layers by 0.01 eV (1.2%), where the percentages are of those energies' mean size.", "method": "Plane-wave PAW DFT in our DFT code. rev-vdW-DF2 made the structures and vibrations, from starts that learned potentials proposed, and r²SCAN+rVV10, optB88-vdW and RPBE are single points on those structures. optB88-vdW is close kin to rev-vdW-DF2, so their agreement shows little. RPBE has no dispersion, so it binds large fragments too weakly, to the slab and to each other. A star marks what is adsorbed. Energies are electronic, with no zero-point energy unless they say so. PET-MAD ran with D3 dispersion. The slab is Ni36Si72, with its lowest 54 atoms held, in a cell of 1.15 nm² by 30 Å, with a dipole correction. Its k-mesh is 2×2 shifted for structures and 3×3 shifted for energies, which are extrapolated from a Gaussian smearing of 0.2 eV. Each energy had a search for lower electronic states. rev-vdW-DF2's also tested for a magnet, and the other methods have spin only where it found one. In a bond or a structure the slab's atoms are marked (s) and the layer's (l), and z is from the slab's highest atom under the layer alone. Atoms count as bonded within 1.22 times the sum of their covalent radii plus 0.1 Å, and hollows of different stacking aren't told apart. Wavenumbers are with the slab held still, so by the reduced mass the stretch of a bond to one of its atoms is too low, by up to about half where that atom is much the lighter. The layer is held still too, so the stretch of a heavy atom's bond to one of its light atoms can be several times too low. The layer's copies are spectators, and whatever the equation names is added to them. Every structure has that same count, which stay whole on the slab but are arranged anew, and its energy is taken against the layer alone, as its own search arranged it, which needn't be the lowest way. What is added can squeeze the spectators into the rest of a small cell, which can cost more than on a wide face at this coverage. Only a metal atom that is added, bare or in a complex, may bond to spectators, and not if one of its ligands is their like. Any other bond to one counts as another species, and so as another step. Whether such a layer would form, or last at a process's temperature, isn't tested here. Each reactant and product is at its lowest found, in a cell of its own with the whole layer. But Si2H6* was sought by landing the free molecule, so a lower form may lie behind a barrier. A path may pass through such a form, and the values still count from the given one.", "the_layer_alone_in_rev-vdW-DF2": {"copies_by_their_bonds": {"Cl to 1 Si": 9, "Cl to 1 Ni and 1 Si": 1}, "it_rebuilds_the_face": "It moves atoms of the slab by up to about 1.0 Å."}, "search": "The learned potential PET-MAD began 18 scans and 40 guesses with the bonds half made, tried tops in 80 further arrangements of the spectators, and refined the lowest. DFT tried 3 of its lowest paths, and a lower one may exist. Moves between sites, of the spectators too, are taken to be faster than the step.", "known_errors": ["Against 15 barriers of small molecules on Ru, Rh, Ir and NiAl, derived from measurements (three are those of functionals that match molecular beams, one of them RPBE), the mean absolute error was 0.41 eV (46% of the mean size) in rev-vdW-DF2, 0.50 (55%) in r²SCAN+rVV10, 0.35 (39%) in optB88-vdW and 0.16 (18%) in RPBE. On average rev-vdW-DF2 put the 7 from the gas 0.56 eV (77%) too low, the 5 splittings on the surface 0.29 eV (31%) too low and the 3 recombinations 0.28 eV (22%) too high. In rev-vdW-DF2, 29 differences between them of over 0.2 eV (0.87 on average) were 58% off, and 86% had the right sign. So rev-vdW-DF2 missed our pass mark (0.2 eV and 25%, with differences under 50% off and 85% right in sign). RPBE met it. Trends between faces are barely tested. No measured case had a halogen, a precursor or a large ligand, or was on Mo or a silicide.", "That check is of clean faces. Among spectators only two values were checked, water's binding among O on Ru and CO's barrier to burning among O on Rh (with 0.44 of a layer, against the measured 0.5), and the mean absolute error was 0.18 eV (20% of the mean size) in rev-vdW-DF2, 0.33 (37%) in r²SCAN+rVV10, 0.18 (21%) in optB88-vdW and 0.27 (30%) in RPBE. These are too few for a pass.", "A lower arrangement may exist. A fragment that is no step's reactant has seldom had such a start.", "Of 161 random states and tops on covered faces, a search twice as long from another seed found one lower by over 0.1 eV for 29 (18%), by 1.12 eV at most, and only a higher one for 25. It found one for 1 of the 2 that had none.", "In 14 random cases with no spin in the narrower cells, VASP's r²SCAN+rVV10 gave the saddles' heights over their two ends within 0.008 eV of this program's on average (1.0% of their mean size), and 0.04 eV at worst."], "outcome": "The top is a saddle that was converged on DFT's forces, with a negative curvature along its mode. DFT relaxations from its two sides gave the structures before and after it. Those could stop at 0.05 eV/Å, so either may be a shelf and no true minimum.", "top_above_the_reactants_eV": {"covered": {"rev-vdW-DF2": 2.61, "r²SCAN+rVV10": 2.91, "optB88-vdW": 2.72, "RPBE": 3.59, "range": "0.98 eV, 33% of their mean size (0.30 eV without RPBE)"}, "clean": {"rev-vdW-DF2": 1.39, "r²SCAN+rVV10": 1.47, "optB88-vdW": 1.5, "RPBE": 1.54}}, "top_above_the_products_eV": {"covered": {"rev-vdW-DF2": 1.99, "r²SCAN+rVV10": 2.31, "optB88-vdW": 2.03, "RPBE": 2.63, "range": "0.64 eV, 29% of their mean size (0.32 eV without RPBE)"}, "clean": {"rev-vdW-DF2": 0.77, "r²SCAN+rVV10": 0.84, "optB88-vdW": 0.81, "RPBE": 0.98}}, "reaction_energy_eV": {"covered": {"rev-vdW-DF2": 0.62, "r²SCAN+rVV10": 0.6, "optB88-vdW": 0.69, "RPBE": 0.96, "range": "0.36 eV, 50% of their mean size (0.09 eV without RPBE)", "signs": "agree"}, "clean": {"rev-vdW-DF2": 0.63, "r²SCAN+rVV10": 0.64, "optB88-vdW": 0.7, "RPBE": 0.56}}, "rise_of_the_top_from_the_clean_face_eV": {"rev-vdW-DF2": 2.58, "r²SCAN+rVV10": 2.94, "optB88-vdW": 2.56, "RPBE": 3.81, "range": "1.25 eV, 42% of their mean size (0.38 eV without RPBE)", "signs": "agree"}, "rates": {"about": "By transition-state theory, at kT/h over the highest in free energy of the top and the two sides, with no tunnelling, diffusion or count of equivalent paths. Where two fragments meet, a constant is per site, and is to be multiplied by both coverages. The adsorbate's atoms vibrate harmonically on a rigid slab, with imaginary modes and those under 50 cm⁻¹ raised to that, which understates the entropy of what is loosely bound. They leave out the layer's own vibrations and the entropy of its arrangements.", "°C": [200, 300, 400], "forward": {"rev-vdW-DF2_zero_point_change_to_the_top_eV": -0.06, "rev-vdW-DF2_prefactor_over_the_top_at_300_°C_per_s": "6.7e+10", "log10_rate_constant_per_s": {"rev-vdW-DF2": [-16.3, -11.6, -8.3], "r²SCAN+rVV10": [-19.6, -14.3, -10.5], "optB88-vdW": [-17.5, -12.6, -9.1], "RPBE": [-26.7, -20.2, -15.6], "range": [10.4, 8.6, 7.3], "range_without_RPBE": [3.3, 2.7, 2.2]}}, "backward": {"rev-vdW-DF2_zero_point_change_to_the_top_eV": -0.04, "rev-vdW-DF2_prefactor_over_the_top_at_300_°C_per_s": "5.9e+10", "log10_rate_constant_per_s": {"rev-vdW-DF2": [-9.9, -6.3, -3.8], "r²SCAN+rVV10": [-13.3, -9.2, -6.2], "optB88-vdW": [-10.3, -6.7, -4.2], "RPBE": [-16.7, -11.9, -8.6], "range": [6.8, 5.6, 4.8], "range_without_RPBE": [3.4, 2.9, 2.4]}}}, "in_rev-vdW-DF2": {"apart": {"Si2H6*": "it lies clear of the slab", "Cl*": "Cl to 1 Si", "HCl*": "it lies clear of the slab", "SiH3SiH2*": "Si to 1 Si"}, "along_the_path": {"before": {"eV_against_the_top_on_the_structures_mesh": -1.59, "parting_Si1–H2_Å": 1.5, "forming_H2–Cl9_Å": 3.14, "bonded": "Cl to 1 Si"}, "top": {"eV_against_the_top_on_the_structures_mesh": 0.0, "parting_Si1–H2_Å": 1.92, "forming_H2–Cl9_Å": 1.45, "bonded": "Si to 1 Si; Cl to 1 Si"}, "after": {"eV_against_the_top_on_the_structures_mesh": -1.66, "parting_Si1–H2_Å": 4.18, "forming_H2–Cl9_Å": 1.3, "bonded": "Si to 1 Si"}}, "at_the_top": {"bonds_to_the_slab_Å": {"Si1–Si(s)": [2.64], "Cl9–Si(s)": [2.44]}, "own_bonds_Å": {"Si1–H3": 1.49, "Si1–H4": 1.47, "Si1–Si5": 2.36, "Si5–H6": 1.49, "Si5–H7": 1.5, "Si5–H8": 1.49, "H2–Cl9": 1.45}, "bader_charge_e": -0.05, "bader_charges_e": {"Si1": 1.27, "H2": 0.16, "H3": -0.62, "H4": -0.6, "Si5": 2.02, "H6": -0.63, "H7": -0.64, "H8": -0.64, "Cl9": -0.38}, "work_function_eV": {"the_layer_alone": 5.73, "with_it": 5.23}, "wavenumbers_cm-1": "197i 68 84 109 124 135 151 173 233 274 399 423 478 523 626 656 817 839 894 910 912 1016 2139 2169 2182 2188 2271", "to_the_nearest_spectators_Å": ["H4–Cl(l) 2.39", "H3–Cl(l) 2.56", "Cl9–Cl(l) 3.01"], "structure_Å": "Si1 0.00 0.00 2.12; H2 -1.48 -1.00 1.42; H3 0.45 -1.30 2.70; H4 1.20 0.81 1.88; Si5 -1.34 1.04 3.76; H6 -1.29 2.53 3.64; H7 -0.74 0.64 5.07; H8 -2.75 0.58 3.71; Cl9 -2.42 -2.02 1.87; Si(s) -0.41 -0.22 -0.47; Si(s) -2.42 -3.02 -0.35; Cl(l) 3.50 1.48 1.82; Cl(l) 0.83 -3.46 1.38; Cl(l) -2.39 -4.84 0.81"}}, "notes_on_the_results": {"doubts": ["Si2H6*, with the layer, moves an atom of the slab by about 1.03 Å, so it doesn't simply lie on the face as that was cut.", "Cl*, with the layer, moves an atom of the slab by about 1.06 Å, so it doesn't simply lie on the face as that was cut.", "HCl*, with the layer, moves an atom of the slab by about 1.03 Å, so it doesn't simply lie on the face as that was cut.", "SiH3SiH2*, with the layer, moves an atom of the slab by about 1.06 Å, so it doesn't simply lie on the face as that was cut.", "The top, with the layer, moves an atom of the slab by about 0.94 Å, so it doesn't simply lie on the face as that was cut."]}, "run_times": ["a search for a fragment's layers with the learned potential PET-MAD (126 atoms): 3,204 s on 16 vCPUs (AMD EPYC).", "anneals by molecular dynamics, and relaxations with a learned potential, and not DFT (118 atoms): 46 s on one shared H100.", "relaxations with a learned potential, and not DFT (118 atoms): 1 s on one shared H100.", "rev-vdW-DF2 relaxation of a slab in our DFT code, 3 runs (118 atoms): 81 to 176 s each on 16 vCPUs (AMD EPYC, Intel Xeon).", "rev-vdW-DF2 single point on a slab in our DFT code, with a search for lower electronic states, 4 runs (118 to 127 atoms): 28 to 426 s each on 16 vCPUs (AMD EPYC).", "a search for a fragment's poses with the learned potential PET-MAD (116 atoms): 408 s on 16 vCPUs (AMD EPYC).", "a search for a step's saddles with the learned potential PET-MAD, 2 runs (117 to 127 atoms): 3,611 to 6,873 s each on 16 vCPUs (AMD EPYC, Intel Xeon).", "a search for a fragment's poses among spectators with the learned potential PET-MAD (126 atoms): 833 s on 16 vCPUs (AMD EPYC).", "rev-vdW-DF2 search for a saddle and its ends in our DFT code, with the learned potential PET-MAD choosing the steps (127 atoms): 5,709 s on 16 vCPUs (AMD EPYC).", "r²SCAN+rVV10 single point on a slab in our DFT code, with a search for lower electronic states, 2 runs (118 to 127 atoms): 213 to 218 s each on 16 vCPUs (AMD EPYC).", "optB88-vdW single point on a slab in our DFT code, with a search for lower electronic states, 2 runs (118 to 127 atoms): 100 to 147 s each on 16 vCPUs (Intel Xeon).", "RPBE single point on a slab in our DFT code, with a search for lower electronic states, 2 runs (118 to 127 atoms): 43 to 67 s each on 16 vCPUs (AMD EPYC, Intel Xeon).", "rev-vdW-DF2 force constants of an adsorbate by finite differences in our DFT code, 2 runs (127 atoms): 491 to 821 s each on 16 vCPUs (AMD EPYC, Intel Xeon)."]}